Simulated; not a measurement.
{"material": "amorphous Sn₃₄Al₃₂In₂₀Ga₁₄ oxide", "nominal_atomic_percent": {"Al": 11.99, "Ga": 5.24, "In": 7.49, "O": 62.55, "Sn": 12.73}, "how_its_cells_were_made": "The learned potential PET-MAD-S 1.6 cooled 6 melts of about 99 atoms (starting temperature 3300 to 3800 K) at 73 to 85 K/ps, with its pressure corrected to DFT's, to 45% of their starting temperature, and then to 300 K in a few ps. VASP, in r²SCAN+rVV10 without spin, then relaxed each glass's atoms and volume at 0 K. Springs kept the hot anions from pairing. So fast a quench leaves more disorder than a real glass has, and the composition may really crystallise or unmix.", "cell": "Number 6 of 6. One cell's values scatter about the glass's.", "atoms_in_the_cell": {"Al": 12, "Ga": 5, "In": 7, "O": 62, "Sn": 13}, "structure": {"method": "A learned potential's quench, last relaxed in r²SCAN+rVV10 by our DFT code.", "cubic_cell_side_angstrom": 10.657, "positions_angstrom": {"Al": [[0.6, 1.78, 5.13], [5.77, 1.53, 6.9], [9.9, 2.96, 7.4], [6.64, 9.78, 7.68], [1.33, 1.03, 0.76], [8.04, 1.98, 9.01], [9.47, 8.54, 8.65], [9.44, 8.57, 1.34], [3.13, 3.0, 3.72], [7.16, 3.85, 6.24], [9.0, 1.22, 1.42], [0.66, 4.8, 4.87]], "Ga": [[9.11, 4.73, 10.14], [0.42, 0.68, 8.55], [9.31, 5.54, 6.72], [4.6, 7.47, 0.7], [4.14, 2.8, 0.83]], "In": [[7.92, 0.28, 4.49], [6.26, 2.71, 3.54], [1.44, 8.42, 0.01], [0.76, 3.99, 1.62], [4.25, 3.81, 8.32], [6.87, 6.84, 8.41], [2.4, 7.52, 3.16]], "O": [[4.41, 7.05, 4.59], [1.63, 0.32, 4.9], [5.89, 6.55, 1.69], [7.49, 4.17, 4.5], [9.82, 6.24, 5.0], [2.86, 7.22, 1.15], [5.59, 3.37, 6.82], [1.57, 3.12, 4.55], [4.12, 5.78, 7.41], [3.02, 8.46, 6.58], [7.44, 7.02, 4.41], [8.23, 4.47, 1.68], [7.73, 8.79, 8.78], [1.59, 5.31, 6.49], [10.03, 8.19, 10.31], [5.46, 3.65, 1.95], [2.0, 5.76, 4.06], [6.02, 9.53, 3.82], [9.98, 1.07, 4.13], [7.63, 9.06, 1.15], [8.77, 7.1, 2.15], [2.87, 1.6, 10.61], [2.28, 3.62, 8.88], [3.18, 9.06, 9.64], [10.62, 2.1, 1.19], [0.37, 8.72, 5.07], [5.23, 10.47, 6.52], [0.22, 1.63, 6.8], [8.17, 2.98, 7.39], [8.91, 9.23, 3.69], [4.86, 4.07, 10.27], [10.55, 9.67, 7.8], [9.98, 4.69, 8.31], [5.06, 6.94, 9.66], [0.95, 10.55, 10.17], [7.75, 3.45, 10.02], [9.89, 10.35, 1.63], [7.67, 1.33, 2.61], [2.18, 0.34, 7.8], [6.74, 1.76, 5.34], [3.33, 9.27, 3.9], [4.22, 4.04, 4.59], [1.87, 7.03, 8.95], [5.59, 8.13, 7.25], [7.83, 9.53, 6.17], [5.48, 10.02, 9.3], [4.98, 9.16, 1.38], [7.47, 5.5, 6.92], [7.73, 6.0, 10.09], [7.08, 0.85, 7.99], [10.08, 3.95, 5.91], [2.69, 3.31, 2.0], [0.22, 5.07, 10.61], [9.46, 7.32, 7.34], [0.65, 8.37, 2.2], [9.87, 2.01, 9.0], [2.01, 0.17, 2.15], [8.01, 0.92, 10.57], [4.55, 1.74, 8.26], [5.07, 1.03, 1.11], [10.44, 4.59, 3.27], [4.23, 1.6, 3.64]], "Sn": [[4.04, 10.59, 2.58], [6.54, 4.74, 0.63], [3.46, 5.57, 5.52], [8.63, 5.45, 3.4], [1.46, 9.71, 6.44], [6.94, 8.01, 2.73], [0.32, 10.08, 3.38], [1.26, 5.2, 8.59], [9.02, 8.1, 5.38], [4.8, 8.86, 5.38], [3.76, 7.61, 8.29], [6.44, 10.41, 0.31], [3.62, 0.32, 9.2]]}}, "density": {"method": "The volume that VASP's r²SCAN+rVV10 gave after the learned potential's quench.", "known_error": "It was 4% from the measured density (root mean square) in 45 oxide glasses and dense films.", "g_per_cm3": 5.5}, "thermal_conductivity": {"method": "Calculated by the harmonic theory of Allen and Feldman, in r²SCAN+rVV10 without spin, by our plane-wave PAW DFT code. That relaxed the cell's atoms again at its volume, to 0.003 eV/Å, and found its force constants by perturbation theory, at 500 eV and Γ. They were interpolated to 4×4×4 wavevectors, with the long-ranged forces of the Born charges. A mode's diffusivity sums its couplings to the others by the heat flux, and we gave that sum's delta function a Gaussian's standard deviation of 1.3 meV, which is four spacings of the lower half of the modes. The modes have Bose–Einstein statistics, and the structure is frozen at every temperature. Anharmonicity, the long free paths of sound waves, any electrons' heat and a film's interfaces are left out.", "known_error": "It usually reads low, and it failed its check on films. For about 55 bulk oxide glasses at room temperature, it gave a median 0.8 of the measured value, and 0.65 to 1.1 for eight in ten. About a quarter of those were measured as diffusivities, which we multiplied by our own heat capacities. For 19 oxide and nitride films the median was 0.8 too, but that range was 0.5 to 1.6, and it predicted the changes between one laboratory's films no better than assuming none. In–Zn and In–Ga–Zn oxides read 0.45 to 0.75, and no oxide of Hf or Zr could be checked. Other temperatures are nearly unchecked, and the cold values can be much lower still, as Si₃N₄'s was at 100 K.", "at_300_k_w_per_m_k": 0.852, "along_x_y_and_z_at_300_k_w_per_m_k": [0.834, 0.83, 0.892], "by_temperature_w_per_m_k": {"100 K": 0.423, "150 K": 0.584, "200 K": 0.703, "250 K": 0.789, "300 K": 0.852, "400 K": 0.931, "500 K": 0.976, "600 K": 1.0}}, "dielectric_response": {"method": "Perturbation theory in r²SCAN+rVV10 by our DFT code, on a shifted 2×2×2 mesh, with the ions' part from the harmonic modes at Γ. One soft mode can dominate that part in a cell.", "known_error": "These weren't themselves checked against measurements. In 356 oxide cells both constants were a median 2% above those of a method in VASP, whose static constant erred by about 25% against measured oxides. That one was 1.6 to 1.8 times too high for five of nine films with much La or Zr, and only 0.4 to 0.6 of the four highest measured constants, those of Nb₂O₅, SrTa₂O₆, LaLuO₃ and a bismuth borate.", "electronic_dielectric_constant": 3.74, "static_dielectric_constant": 13.2, "mean_born_charges_e": {"Al": 2.95, "Ga": 2.97, "In": 3.23, "O": -2.0, "Sn": 3.91}}, "run_times": ["r²SCAN+rVV10 relaxation, perturbation theory with a field and Allen–Feldman sums in our DFT code (99 atoms): 465 s on 16 vCPUs (AMD EPYC)."]}